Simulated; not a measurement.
{"formula": "Ti4MoCu", "space_group": "P4/mmm", "property": "optical response and colour of a metal", "method": {"name": "r²SCAN", "program": "dft", "known_error": "In our tests on 21 metals, its reflectance near 633 nm missed the measured one by 4 percentage points in the median, but by 19 to 28 in copper, TiN and AuAl₂, and in an earlier test by 38 in VN."}, "notes": ["The spectrum is that of independent particles, without local fields or spin–orbit coupling. The free electrons' damping isn't calculated, but taken as 0.1 eV. The transitions between bands are smeared by 0.1 eV, and their lifetimes, which would smooth peaks and dips, are left out.", "A reflectance is a flat surface's at normal incidence, and the colour is that of its mirror reflection in daylight. They and ε are means over polarisations. The film is free-standing and has that mean ε, and the sunlight is AM1.5G. The sphere is far smaller than the wavelength, and a value for a range is a mean over photon energy. The dip is the lowest clear local minimum from 390 to 750 nm, and its place is only rough.", "These are the figures of the magnetic order that is given, and can change much with that order. The plasma energy and colour can be far off if the moments are false.", "The lowest plasmon is taken as the first energy at which ε₁ rises through zero with an ε₂ under 2, or under 5 if that zero is sharp. The strongest peak of energy loss can lie far higher. Over 8 eV ε₁ often grazes zero, so the plasmon can be many eV wide, and another zero could have counted. Its energy hasn't been tested against measurement."], "caution": "The crystal's structure or ground state is in some doubt; see the notes after the results.", "structure": {"cell": {"a": 3.154, "c": 9.482}, "sites": [["Ti", "2g", 0, 0, 0.3422], ["Ti", "2h", 0.5, 0.5, 0.1579], ["Mo", "1a", 0, 0, 0], ["Cu", "1d", 0.5, 0.5, 0.5]], "relaxed_in": "r²SCAN", "starting_structure": "a calculated one from the Alexandria database"}, "values": {"unscreened_plasma_energy_of_free_electrons_eV": 4.36, "least_unscreened_plasma_energy_over_polarisations_eV": 3.01, "polarisation_of_plasmon_and_onset": "across c", "lowest_plasmon_eV": 14.11, "interband_onset_eV": null, "reflectance_percent": {"450 nm": 51, "550 nm": 58, "633 nm": 60, "650 nm": 61}, "permittivity_at_633_nm": {"ε1": -3.7, "ε2": 25}, "dip_in_reflectance": {"wavelength_nm": 390, "reflectance_percent": 50}, "interband_ε2": {"0.5 eV": 77, "0.75 eV": 44, "1 eV": 33, "1.25 eV": 35, "1.5 eV": 31, "2 eV": 24, "3 eV": 16, "5 eV": 10}, "plasmonic_quality_−ε1/ε2_at_633_nm": 0.15, "colour_CIELAB": {"L*": 81, "a*": 0, "b*": 6, "C*": 6}, "sunlight_absorbed_by_an_opaque_piece_percent": 38, "daylight_through_a_10_nm_film_percent": 21, "width_of_hyperbolic_range_eV": 0.0, "absorption_of_a_small_sphere_in_water_um2_per_um3": {"400 to 700 nm": 14, "700 to 1350 nm": 4.3}, "mean_interband_ε2_from_800_to_2500_nm": 40}, "ground_state": {"method": "r²SCAN", "program": "dft", "energy_above_hull_meV_per_atom": 81, "magnetic_order": "ferromagnetic", "kind_of_order_is_decided_in_this_method": false}, "notes_on_the_results": {"notes": ["The free electrons' plasma energy is 4.36 eV (4.9 across c and 3.0 along c). The plasmon is given for light polarised across c, where the crystal conducts best. That polarisation's ε₁ first rises through zero at 2.98 eV, but with an ε₂ of 16 that is too damped to count as a plasmon. The lowest zero that is sharp, or has little loss, is the plasmon at 14.11 eV.", "For light polarised across c, the ε₂ of the transitions between bands is already over 1 at 0.3 eV, the lowest energy that is looked at, so no onset is given. A clear window, in which it stays under 1 just above the plasmon, is looked for only where the plasmon lies under 5 eV.", "The absorption of a small sphere of it in water has no strong, clear peak between 0.5 and 5 eV, but rises to 48 μm² per μm³ by 5 eV. The sphere's plasmon needs ε₁ near −3.5 and a small ε₂.", "From 1.27 eV to 1.94 eV, ε₁ is negative for one polarisation and positive for another, and that is the widest of several such stretches. But to count as hyperbolic it has to be larger in size than ε₂ in both, and no such range is 0.05 eV wide. Within that stretch it comes nearest at 1.84 eV, where ε is −6.6 + 25i across c and 2.4 + 29i along c.", "The remaining notes are on the crystal's structure and ground state.", "The magnetic order is undecided, since the lowest states are too close to rank with confidence. DFT often gives a metal weak moments that the real one lacks, so this one's may not be real."]}, "run_times": {"this_property": ["r²SCAN single point with independent-particle optics (6 atoms, 968 k-points, 484-point k-mesh for the optics, 98 bands, k·p interpolation between the k-points, spin-polarised): 2.6 min on 4 vCPUs (Intel Xeon)."]}}